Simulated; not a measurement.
{"formula": "SrAl2Te4", "space_group": "I4/m", "property": "Bader charges", "method": {"name": "r²SCAN+rVV10, with Bader's analysis of the density", "program": "our DFT code", "known_error": "In our tests on over 100 crystals, our DFT code's and VASP's mean charges of an element differed by 0.01 e in the median, and by about 0.3 e at most, in perchlorates, where our DFT code's match a calculation with all the electrons."}, "notes": ["A Bader charge is not an oxidation state: in a salt it's usually smaller, and in an alloy it also counts how the atoms share the space.", "Our own script averages the atoms' charges, and gives any maximum of the density on a bond between two like atoms of a non-metal or metalloid to those atoms.", "The values leave out spin–orbit coupling.", "The remaining notes are on the crystal's structure and ground state.", "The gap in r²SCAN+rVV10 is typically 20 to 30% too narrow, by our tests.", "With spin–orbit coupling a gap in r²SCAN+rVV10 is usually too narrow, so it needn't be nearer the real one than the gap without."], "caution": "The crystal's structure or ground state is in some doubt; see the notes after the results.", "structure": {"cell": {"a": 8.485, "c": 6.62}, "sites": [["Sr", "2a", 0, 0, 0], ["Al", "4d", 0, 0.5, 0.25], ["Te", "8h", 0.1869, 0.3479, 0]], "relaxed_in": "r²SCAN+rVV10", "starting_structure": "a calculated one from the Alexandria database"}, "values": {"mean_charges_e": {"Sr": 1.57, "Al": 2.0, "Te": -1.39}, "mean_basin_volumes_Å3": {"Sr": 24.3, "Al": 8.0, "Te": 49.5}}, "ground_state": {"method": "r²SCAN+rVV10", "program": "our DFT code", "energy_above_hull_meV_per_atom": 80, "magnetic_order": "none"}, "notes_on_the_results": {"notes": ["The remaining notes are on the crystal's structure and ground state.", "The crystal lies 80 meV per atom above another structure of this formula, one built by analogy with a form of BaAl₂Te₄, in space group P4/nbm."]}, "run_times": {"this_property": ["Our DFT code, r²SCAN+rVV10 single point with Bader charges (7 atoms, 192 k-points): 38 s on 4 vCPUs (Intel Xeon)."]}}